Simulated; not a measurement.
{"formula": "CsScGeCl6", "space_group": "P312", "property": "Bader charges", "method": {"name": "r²SCAN+rVV10, with Bader's analysis of the density", "program": "our DFT code", "known_error": "In our tests on over 100 crystals, our DFT code's and VASP's mean charges of an element differed by 0.01 e in the median, and by about 0.3 e at most, in perchlorates, where our DFT code's match a calculation with all the electrons."}, "notes": ["A Bader charge is not an oxidation state: in a salt it's usually smaller, and in an alloy it also counts how the atoms share the space.", "Our own script averages the atoms' charges, and gives any maximum of the density on a bond between two like atoms of a non-metal or metalloid to those atoms.", "The remaining notes are on the crystal's structure and ground state.", "The gap of a halide in r²SCAN+rVV10 is typically 25 to 35% too narrow, by our tests."], "structure": {"cell": {"a": 6.695, "c": 7.641}, "sites": [["Cs", "1a", 0, 0, 0], ["Sc", "1d", "1/3", "2/3", 0.5], ["Ge", "1f", "2/3", "1/3", 0.5], ["Cl", "6l", 0.0175, 0.3779, 0.3103]], "relaxed_in": "r²SCAN+rVV10", "starting_structure": "a calculated one from the Alexandria database"}, "values": {"mean_charges_e": {"Cs": 0.9, "Sc": 2.01, "Ge": 1.21, "Cl": -0.69}, "mean_basin_volumes_Å3": {"Cs": 38.9, "Sc": 9.7, "Ge": 16.1, "Cl": 33.1}}, "ground_state": {"method": "r²SCAN+rVV10", "program": "our DFT code", "energy_above_hull_meV_per_atom": 55, "magnetic_order": "none"}, "notes_on_the_results": {"notes": ["The basins leave out 11% of the cell, where the density is under 0.001 electrons per bohr³."]}, "run_times": {"this_property": ["Our DFT code, r²SCAN+rVV10 single point with Bader charges (9 atoms, 150 k-points): 51 s on 4 vCPUs (Intel Xeon)."]}}